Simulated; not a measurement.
{"material": "amorphous Y₀.₇Ga₀.₃O₀.₉₁N₀.₃₉ on 4H-SiC", "family": "amorphous insulators on GaN and silicon carbide", "design": {"channel": "4H-SiC", "host": "Y", "guest": "Ga", "share": 0.3, "nitrogen": 0.3}, "what": "one cell of amorphous Y₀.₇Ga₀.₃O₀.₉₁N₀.₃₉", "formula": "Ga14Y32N18O42", "method": "Quenched from the melt with the learned potential PET-MAD, which also gave the vibrations, and relaxed with its cell in r²SCAN (our DFT code). The gap with vibrations is from one snapshot, so its difference from the gap at rest is noisy. A gap is at Γ. It passes over one filled level for every 20 anions, and up to as many empty ones that are spread over fewer than ten atoms. The optical permittivity is from r²SCAN in VASP.", "check_against_measurements": {"summary": "Barriers for holes were compared with 18 photoemission values from three groups, mostly of simple oxides on GaN. A change of insulator within one group's values was 0.63 eV off, against 1.03 eV for predicting no change, but among the metal oxides alone it was hardly better than predicting no change. Barriers for electrons failed the same check (1.6 eV off, no better than no change), and oxynitrides, the interface's own dipole and the other properties are unchecked.", "properties": {"barrier for holes": {"bar": "missed, with an error in a change of 0.63 eV, where 0.5 was allowed and predicting no change gives 1.03", "least_change_taken_as_resolved": "0.65 eV"}}, "failed": {"barrier for electrons": "an error in a change of 1.63 eV, against a bar of 0.50 and 1.60 for predicting no change"}}, "known_limit": "Against 12 measured cases on GaN and SiC, ten of this method's conduction edges were within about 0.8 eV, as often high as low. MgO's was about 3 eV too low, and that of an oxide of Al and Ti 1.5 eV too high. So a change in the barrier for electrons between insulators was no better than predicting none.", "caveats": ["By our own rule, a cell is partly crystallised if its cations' strongest Bragg peak is over half a perfect crystal's. Glassy ones have 0.15 to 0.4 of it, and some lie between.", "The hybrid's gaps of these glasses can miss those of real films by about 2 eV either way. Silica's is 9.9 eV against a measured 8.9 (Afanas'ev and Stesmans, 2000), and MgO's barriers on GaN are 2.3 eV for holes and 0.1 for electrons, against a measured 1.2 and 2.8 (Supardan and colleagues, 2019)."], "quench_ps": 13.8, "partly_crystallised": false, "density_g_cm3": 4.989, "optical_permittivity_zz": 4.349, "gap_ev": {"r2scan": 2.763, "hse06": 3.597, "dielectric_dependent_pbe0": 4.159, "dielectric_dependent_pbe0_with_vibrations": 3.76}, "cations": {"Ga": {"anions_around": 3.929, "median_bond_angstrom": 1.912}, "Y": {"anions_around": 5.812, "median_bond_angstrom": 2.312}}, "largest_force_left_ev_angstrom": 0.033, "structure_from_learned_potential": {"lattice_angstrom": [[11.657, 0.0, 0.0], [0.0, 11.657, 0.0], [0.0, 0.0, 11.657]], "sites_fractional": [["O", 0.743, 0.0724, 0.567], ["Y", 0.6357, 0.267, 0.116], ["Y", 0.5392, 0.4322, 0.3388], ["O", 0.5388, 0.351, 0.5075], ["Ga", 0.1147, 0.2096, 0.7494], ["Ga", 0.2743, 0.4391, 0.3412], ["Ga", 0.968, 0.8203, 0.8124], ["Y", 0.1491, 0.7583, 0.0349], ["Y", 0.3886, 0.692, 0.5368], ["Y", 0.6684, 0.9052, 0.491], ["O", 0.062, 0.8868, 0.9249], ["O", 0.4258, 0.5918, 0.6963], ["O", 0.0858, 0.1702, 0.3649], ["Y", 0.4799, 0.8791, 0.7828], ["O", 0.5451, 0.0514, 0.8262], ["O", 0.7401, 0.7475, 0.3877], ["O", 0.6927, 0.0081, 0.3312], ["Y", 0.3871, 0.2675, 0.5927], ["O", 0.511, 0.2971, 0.7525], ["O", 0.9784, 0.9903, 0.5203], ["O", 0.4723, 0.2014, 0.0539], ["N", 0.9681, 0.9583, 0.2878], ["O", 0.9594, 0.1369, 0.0751], ["Y", 0.907, 0.0604, 0.6793], ["Y", 0.8227, 0.0482, 0.1869], ["N", 0.0826, 0.2602, 0.9037], ["O", 0.5148, 0.6874, 0.2311], ["O", 0.4788, 0.8835, 0.0846], ["N", 0.2423, 0.5922, 0.4179], ["N", 0.2423, 0.3572, 0.4857], ["N", 0.4901, 0.8326, 0.4288], ["O", 0.7615, 0.6309, 0.6078], ["Y", 0.3276, 0.6085, 0.8521], ["Y", 0.6376, 0.1597, 0.7014], ["Y", 0.6337, 0.4911, 0.6098], ["Y", 0.0889, 0.5863, 0.2595], ["O", 0.8867, 0.3913, 0.0669], ["N", 0.7904, 0.3913, 0.5242], ["O", 0.6565, 0.5518, 0.802], ["Y", 0.0298, 0.2757, 0.1989], ["O", 0.9919, 0.7081, 0.1341], ["Y", 0.8821, 0.2473, 0.9361], ["Y", 0.8704, 0.5867, 0.4683], ["O", 0.2281, 0.8802, 0.4042], ["N", 0.9169, 0.484, 0.3012], ["O", 0.2986, 0.0321, 0.9088], ["O", 0.6055, 0.8387, 0.6567], ["Y", 0.4041, 0.1857, 0.8848], ["Ga", 0.8337, 0.3568, 0.3688], ["O", 0.1641, 0.5185, 0.8304], ["Y", 0.3705, 0.2063, 0.2049], ["Y", 0.7255, 0.7347, 0.7553], ["Ga", 0.1414, 0.2267, 0.504], ["N", 0.068, 0.7764, 0.6886], ["O", 0.0837, 0.054, 0.7761], ["Y", 0.1634, 0.0078, 0.2698], ["Y", 0.0746, 0.8324, 0.4941], ["O", 0.1451, 0.4103, 0.2485], ["Ga", 0.5843, 0.7122, 0.3685], ["N", 0.7901, 0.1383, 0.8098], ["N", 0.0156, 0.5072, 0.574], ["Y", 0.199, 0.9016, 0.7661], ["Y", 0.5276, 0.4392, 0.8797], ["O", 0.6713, 0.3697, 0.9641], ["N", 0.3108, 0.793, 0.8911], ["N", 0.2315, 0.8963, 0.1282], ["Y", 0.5788, 0.7156, 0.0574], ["Ga", 0.8171, 0.4973, 0.1744], ["O", 0.9917, 0.7079, 0.3849], ["O", 0.5095, 0.1109, 0.5495], ["Ga", 0.9468, 0.0833, 0.3947], ["O", 0.6204, 0.8136, 0.8946], ["O", 0.4619, 0.5838, 0.9953], ["Y", 0.7992, 0.505, 0.9203], ["Ga", 0.3436, 0.4898, 0.0897], ["Y", 0.1145, 0.0751, 0.9852], ["Ga", 0.1985, 0.3694, 0.8883], ["Ga", 0.1606, 0.4943, 0.5195], ["Ga", 0.3416, 0.9064, 0.0078], ["N", 0.3863, 0.4131, 0.2273], ["O", 0.3596, 0.0419, 0.3026], ["N", 0.0207, 0.2367, 0.6178], ["Y", 0.3706, 0.9895, 0.4915], ["Ga", 0.9261, 0.3709, 0.6235], ["O", 0.5468, 0.5859, 0.4621], ["N", 0.7551, 0.6199, 0.0876], ["Y", 0.718, 0.9911, 0.9171], ["N", 0.3416, 0.3987, 0.9507], ["N", 0.8497, 0.202, 0.3209], ["O", 0.1874, 0.1616, 0.1465], ["O", 0.5452, 0.2392, 0.2848], ["Ga", 0.8622, 0.7285, 0.0284], ["Y", 0.6565, 0.1697, 0.4174], ["O", 0.7018, 0.4062, 0.2484], ["O", 0.2285, 0.6015, 0.1067], ["O", 0.342, 0.8635, 0.6422], ["Y", 0.8775, 0.7971, 0.262], ["O", 0.8357, 0.9008, 0.7768], ["O", 0.8074, 0.8743, 0.0804], ["Y", 0.3951, 0.8534, 0.2514], ["Y", 0.0177, 0.5852, 0.7471], ["O", 0.7273, 0.1261, 0.0488], ["O", 0.2695, 0.2624, 0.7555], ["O", 0.2575, 0.1253, 0.5518], ["O", 0.8981, 0.4221, 0.7809], ["N", 0.8967, 0.6829, 0.8761]]}, "structure_after_r2scan": {"lattice_angstrom": [[11.634, -0.051, 0.098], [-0.051, 11.568, -0.001], [0.098, -0.001, 11.737]], "sites_fractional": [["O", 0.7416, 0.079, 0.5662], ["Y", 0.6387, 0.2618, 0.123], ["Y", 0.5372, 0.433, 0.3382], ["O", 0.5336, 0.3548, 0.5072], ["Ga", 0.112, 0.209, 0.7483], ["Ga", 0.2731, 0.4397, 0.3412], ["Ga", 0.9702, 0.8213, 0.8166], ["Y", 0.1548, 0.753, 0.0338], ["Y", 0.3843, 0.6953, 0.5295], ["Y", 0.6731, 0.9088, 0.4909], ["O", 0.0667, 0.8845, 0.9274], ["O", 0.4355, 0.5975, 0.6849], ["O", 0.087, 0.1634, 0.3673], ["Y", 0.4819, 0.8788, 0.7758], ["O", 0.5419, 0.0536, 0.8239], ["O", 0.7403, 0.7486, 0.3877], ["O", 0.6886, 0.0133, 0.3323], ["Y", 0.3847, 0.2679, 0.595], ["O", 0.5127, 0.3044, 0.7544], ["O", 0.959, 0.9781, 0.5153], ["O", 0.4743, 0.2169, 0.0489], ["N", 0.9683, 0.9593, 0.2797], ["O", 0.9558, 0.1357, 0.073], ["Y", 0.9052, 0.0599, 0.6777], ["Y", 0.8197, 0.0437, 0.1863], ["N", 0.0815, 0.2598, 0.902], ["O", 0.52, 0.7, 0.2276], ["O", 0.4865, 0.8931, 0.0762], ["N", 0.2392, 0.5929, 0.4165], ["N", 0.2423, 0.3564, 0.4849], ["N", 0.4912, 0.8376, 0.4292], ["O", 0.7499, 0.6294, 0.6084], ["Y", 0.341, 0.6037, 0.8472], ["Y", 0.6391, 0.1648, 0.7023], ["Y", 0.6138, 0.4971, 0.6158], ["Y", 0.0872, 0.5844, 0.2622], ["O", 0.8956, 0.3915, 0.0707], ["N", 0.7861, 0.3863, 0.5263], ["O", 0.6547, 0.548, 0.8116], ["Y", 0.0281, 0.2714, 0.1973], ["O", 0.9937, 0.7064, 0.1337], ["Y", 0.8779, 0.247, 0.9383], ["Y", 0.8649, 0.5858, 0.4726], ["O", 0.224, 0.8846, 0.4093], ["N", 0.9128, 0.4875, 0.305], ["O", 0.297, 0.0319, 0.9101], ["O", 0.6158, 0.8452, 0.6572], ["Y", 0.4009, 0.1876, 0.8843], ["Ga", 0.8373, 0.3553, 0.3729], ["O", 0.1734, 0.5208, 0.8216], ["Y", 0.3675, 0.2113, 0.2011], ["Y", 0.7276, 0.734, 0.7565], ["Ga", 0.1409, 0.2241, 0.5037], ["N", 0.069, 0.7772, 0.6912], ["O", 0.0818, 0.0514, 0.7734], ["Y", 0.1647, 0.0027, 0.2677], ["Y", 0.0725, 0.8298, 0.4996], ["O", 0.1418, 0.4059, 0.2556], ["Ga", 0.584, 0.717, 0.3669], ["N", 0.7892, 0.1384, 0.8095], ["N", 0.0127, 0.5091, 0.5746], ["Y", 0.2014, 0.9015, 0.7668], ["Y", 0.5369, 0.4282, 0.8984], ["O", 0.6866, 0.3596, 0.9693], ["N", 0.3158, 0.7895, 0.8892], ["N", 0.2407, 0.8877, 0.1307], ["Y", 0.5854, 0.7182, 0.0552], ["Ga", 0.8187, 0.4946, 0.1755], ["O", 0.9895, 0.7087, 0.3878], ["O", 0.5071, 0.1144, 0.5518], ["Ga", 0.9445, 0.0796, 0.3917], ["O", 0.618, 0.8118, 0.8898], ["O", 0.4661, 0.5825, 0.9996], ["Y", 0.8046, 0.5043, 0.9215], ["Ga", 0.3418, 0.4896, 0.0889], ["Y", 0.1108, 0.0756, 0.9831], ["Ga", 0.1991, 0.3702, 0.8849], ["Ga", 0.1582, 0.4928, 0.5188], ["Ga", 0.3455, 0.9051, 0.0046], ["N", 0.3858, 0.4157, 0.226], ["O", 0.3589, 0.0472, 0.3016], ["N", 0.0191, 0.2352, 0.6178], ["Y", 0.3689, 0.9914, 0.4896], ["Ga", 0.9224, 0.3699, 0.6233], ["O", 0.5422, 0.5886, 0.4563], ["N", 0.7565, 0.6159, 0.0876], ["Y", 0.7125, 0.9912, 0.9155], ["N", 0.3406, 0.4002, 0.9493], ["N", 0.8522, 0.202, 0.3179], ["O", 0.1863, 0.1584, 0.1431], ["O", 0.5395, 0.2382, 0.2862], ["Ga", 0.8653, 0.7262, 0.0305], ["Y", 0.6523, 0.1754, 0.4215], ["O", 0.6995, 0.4049, 0.2478], ["O", 0.2227, 0.5952, 0.1086], ["O", 0.3427, 0.8639, 0.6403], ["Y", 0.88, 0.7941, 0.2634], ["O", 0.8385, 0.9005, 0.7806], ["O", 0.8026, 0.8694, 0.0812], ["Y", 0.407, 0.8655, 0.245], ["Y", 0.0226, 0.584, 0.7477], ["O", 0.7257, 0.121, 0.0493], ["O", 0.2688, 0.2628, 0.7557], ["O", 0.255, 0.124, 0.5567], ["O", 0.8997, 0.4209, 0.781], ["N", 0.8991, 0.6818, 0.8777]]}, "run_times": ["r²SCAN and HSE06 on the channel's crystal in our DFT code (8 atoms): 8 s on 16 vCPUs (Intel Xeon).", "melt, quench and vibrations of the glass with PET-MAD, 6 runs (106 atoms): 894 to 1,851 s each on 4 vCPUs (AMD EPYC, Intel Xeon).", "r²SCAN relaxation of the glass in our DFT code, 6 runs (106 atoms): 203 to 1,067 s each on 16 vCPUs (Intel Xeon).", "levels of the glass in our DFT code, once with HSE06 and twice with dielectric-dependent PBE0, 6 runs (106 atoms): 398 to 721 s each on 16 vCPUs (Intel Xeon).", "melt and quench of the insulator on the channel with PET-MAD, 10 runs (280 atoms): 864 to 1,593 s each on 16 vCPUs (AMD EPYC, Intel Xeon).", "r²SCAN relaxation of the stack in our DFT code, 10 runs (376 atoms): 306 to 758 s each on 16 vCPUs (Intel Xeon)."]}